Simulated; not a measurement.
{"formula": "SbBO3", "space_group": "C2/c", "property": "refractive index and optical absorption", "method": {"name": "r²SCAN+rVV10 by independent particles, moved to HSE06's gap, without excitons, local fields, phonons or spin–orbit coupling", "program": "dft", "known_error": "In our tests on 54 crystals with direct gaps over 1.2 eV, it missed the refractive index measured below the gap by 3% on average, while Abbe numbers were about a quarter too high, and absorption near the edge was often only half the measured."}, "notes": ["If p, d or f levels of Sb form a band edge, spin–orbit coupling mixes them, which can brighten a weak or forbidden transition, though not one that parity forbids.", "Coordinates of k are in the reciprocal axes of the conventional cell.", "The remaining notes are on the crystal's structure and ground state.", "The gap in r²SCAN+rVV10 is typically 20 to 30% too narrow, by our tests."], "caution": "The crystal's structure or ground state is in some doubt; see the notes after the results.", "structure": {"cell": {"a": 6.974, "b": 6.915, "c": 11.436, "beta": 98.56}, "sites": [["Sb", "8f", 0.1694, 0.1657, 0.1393], ["B", "8f", 0.1045, 0.2531, 0.6249], ["O", "8f", 0.0917, 0.2433, 0.9213], ["O", "8f", 0.1767, 0.3977, 0.6993], ["O", "8f", 0.2806, 0.3959, 0.4039]], "relaxed_in": "r²SCAN+rVV10", "starting_structure": "a calculated one from the Materials Project"}, "values": {"refractive_index_at_long_wavelengths": 1.9, "electronic_permittivity": 3.61, "refractive_index_at_589_nm": 1.95, "refractive_index_at_589_nm_by_polarisation": {"at 6° from a": 1.9, "along b": 1.95, "nearly perpendicular to the ab plane": 1.99}, "birefringence_at_long_wavelengths": 0.086, "birefringence_at_589_nm": 0.096, "abbe_number": 28, "onset_of_direct_absorption_at_1_per_μm_eV": 4.78, "onset_above_band_gap_eV": 0.02, "onset_of_direct_absorption_at_10_per_μm_eV": 4.89, "direct_absorption_at_589_nm_per_μm": 0, "efficiency_of_an_ideal_solar_cell_0.5_μm_thick_by_direct_absorption_percent": 0.0}, "ground_state": {"method": "r²SCAN+rVV10", "program": "dft", "energy_above_hull_meV_per_atom": 89, "magnetic_order": "none"}, "notes_on_the_results": {"notes": ["Every transition is moved up by 0.86 eV, which makes the least direct gap 4.78 eV, as in HSE06. The band gap in HSE06 is 4.76 eV, and without phonons nothing is absorbed between the two.", "The transition across r²SCAN+rVV10's least direct gap, at a point near k = (0.27, 0.56, 0.22), is weak: its Kane energy 2|p|²/m is 0.48 eV, as a mean over polarisations. The first transition at that point whose mean Kane energy is 1 eV or more lies 1.53 eV higher.", "The polarisations' onsets lie close together: their spread, from where one reaches 1 per μm to where all do, is 0.05 eV.", "Up to 12 eV, the mean ε₂, smoothed by 0.1 eV, has peaks of 2.2 at 5.2 eV, 5.0 at 6.4 eV and 5.2 at 7.8 eV.", "The onsets share the error of HSE06's gap. In our tests on crystals other than halides to which it gave 4 to 6 eV, HSE06 missed 14 measured band gaps by 0.4 eV on average, nearly always too narrow, and 28 edges of absorption by as much, either way.", "The remaining notes are on the crystal's structure and ground state.", "The crystal's relaxation moved far from the starting structure.", "The crystal's strongest bonds, judged by their lengths, formed layers before its relaxation, and now form a three-dimensional network.", "Another structure of this formula, one built by analogy with a form of BiBO₃, in space group P2_1/c, lies 55 meV per atom below the crystal."]}, "run_times": {"this_property": ["HSE06 single point with band energies (20 atoms, 30 k-points, bands at 8 k-points): 26 s on 16 vCPUs (Intel Xeon).", "r²SCAN+rVV10 single point with independent-particle optics (20 atoms, 64 k-points, 132 bands, k·p interpolation between the k-points): 49 s on 4 vCPUs (AMD EPYC).", "r²SCAN+rVV10 single point with independent-particle optics (20 atoms, 64 k-points, 1 k-point for the optics, 35 empty bands): 14 s on 16 vCPUs (Intel Xeon).", "Together these used 14 vCPU-minutes."]}}